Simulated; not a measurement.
{"formula": "Sr3AlAs3", "space_group": "Cmce", "property": "point defect", "of": {"defect": "interstitial H"}, "method": {"name": "r²SCAN+rVV10 supercell at one k-point, searched from several starting structures in PBEsol, corrected for its size, and set against HSE06's band edges", "program": "VASP 6.6.1, with our DFT code for the band edges and the permittivity, and pydefect 0.10.1 for the correction", "known_error": "Hydrogen's levels were 0.07 eV from measured ones on average in eight semiconductors; formation energies were 0.5 eV off for Schottky and Frenkel pairs, nearly all in halides, and a like calculation of neutral oxygen vacancies was 0.8 eV off."}, "notes": ["Charges from +1 to −1 were calculated, in a supercell of 56 atoms whose images lie 10.1 Å apart. There, at one mean-value k-point, away from Γ, VASP relaxed twelve defect structures with PBEsol, and then, with r²SCAN+rVV10, the best at each charge that the defect held. A relaxation stops, often at its first step in the second functional, once it is predicted to gain under 4 meV more in the first or 8 meV in the second, and that gain is counted. One that runs out of steps may have up to 50 meV left. The size correction (after Kumagai and Oba) uses a static permittivity of 14.7 to 16.5 by axis.", "H₂ is taken as no richer than at 1000 K and 1 bar, and all else is at 0 K.", "Only its likeliest places were calculated, so a lower one may have been missed. Only the nearest neighbours are listed, so longer bonds may be left out.", "The remaining notes are on the crystal's structure and ground state.", "The gap in r²SCAN+rVV10 is typically 20 to 30% too narrow, by our tests."], "caution": "The crystal's structure or ground state is in some doubt; see the notes after the results.", "values": {"host_band_gap_eV": 1.58, "stable_charges": [1, -1], "transition_levels": [{"charges": "+1/-1", "above_valence_band_eV": 1.03, "below_conduction_band_eV": 0.55}], "formation_energy_with_fermi_level_at_valence_band_top_eV": {"+1": 0.41, "-1": 2.47}, "formation_energy_with_fermi_level_in_mid_gap_eV": 1.2, "growth_for_these_energies": {"favours_the_defect": "most", "chemical_potentials_from_elements_at_0_K_eV": {"H": -0.71}, "in_equilibrium_with": ["H₂ gas at 1000 K and 1 bar"]}}, "structure": {"cell": {"a": 19.129, "b": 6.564, "c": 12.688}, "sites": [["Sr", "8f", 0, 0.174, 0.1512], ["Sr", "16g", 0.1769, 0.1877, 0.8687], ["Al", "8d", 0.4153, 0, 0], ["As", "8f", 0, 0.2096, 0.3976], ["As", "16g", 0.1586, 0.2042, 0.6201]], "relaxed_in": "r²SCAN+rVV10", "starting_structure": "a measured one from the Crystallography Open Database"}, "ground_state": {"method": "r²SCAN+rVV10", "program": "our DFT code", "energy_above_hull_meV_per_atom": 0, "magnetic_order": "none"}, "notes_on_the_results": {"notes": ["Aligned by the mean electrostatic potential, HSE06's valence-band top lies 0.23 eV below r²SCAN+rVV10's, and its conduction-band bottom 0.10 eV above r²SCAN+rVV10's, whose gap is 1.26 eV with the supercell's settings. Unless it is said below, a deep level stays put while those edges move, so its depth changes by that edge's shift.", "The level (+1/−1) takes more than one electron at once (negative U), and there the charge 0 lies 0.30 eV higher with its electron self-trapped (and its self-interaction taken out).", "At a charge of +1, it has 1 As at 1.56 Å. At a charge of −1, it has 4 Sr at 2.47 to 2.55 Å and 3 As at 2.98 to 3.02 Å.", "The following capture's numbers are only for information, and aren't settled, since one of its two states is never stable. At a charge of 0 the defect can capture a hole from the valence-band top, which frees 1.33 eV. The atoms then move, by 3.7 amu^½ Å in mass-weighted distance, and give 0.86 eV to phonons, so the emission peaks at 0.47 eV. Of that relaxation, 0.10 eV is the correction for the cell's size, mostly for the ions' polarisation beyond it. The motion and its forces are only those within the cell. By the forces that set off that motion, the phonons' mean energy is 97 meV, and so the Huang–Rhys factor is 8.9. That makes the band 0.68 eV wide at half its height in the cold, and 0.70 eV at 300 K. The two states' parabolas cross 0.06 eV up, which is the classical barrier to capture without light. Any error in HSE06's gap passes into these energies. This capture is at the level (+1/0), 1.33 eV above the valence-band top and 0.26 eV below the conduction-band bottom. That isn't among the levels above, since the state at a charge of 0 misses being stable by 0.30 eV where it comes nearest. In that state the electron traps itself. 35% of its orbital is on one As, with 18% on one H nearby. The As's bond to H, of 1.56 Å, lengthens by 0.35 Å, its bond to Al, of 2.56 Å, shortens by 0.03 Å, and its 6 bonds to Sr, of 3.19 to 3.39 Å, shorten by between 0.00 and 0.16 Å.", "With the Fermi level at the valence-band top, the formation energy is 1.74 eV at a charge of 0. By these runs that charge is never stable.", "The remaining notes are on the crystal's structure and ground state.", "Learned potentials relaxed some other structures of this formula and put them higher, and DFT didn't calculate them, so one may still be lower."]}, "run_times": {"this_property": ["Our DFT code, r²SCAN single point (28 atoms, 12 k-points): 18 s on 4 vCPUs (AMD EPYC).", "Our DFT code, r²SCAN single point (28 atoms, 48 k-points): 16 s on 16 vCPUs (AMD EPYC).", "Our DFT code, r²SCAN single point with band energies (28 atoms, 12 k-points, bands at 31 k-points): 17 s on 16 vCPUs (AMD EPYC).", "Our DFT code, r²SCAN single point with band energies (28 atoms, 12 k-points, bands at 4 k-points): 22 s on 4 vCPUs (AMD EPYC).", "Our DFT code, HSE06 single point (28 atoms, 12 k-points): 2.5 min on 32 vCPUs (AMD EPYC).", "Our DFT code, r²SCAN single point with band energies (28 atoms, 45 k-points, bands at 4 k-points): 46 s on 4 vCPUs (Intel Xeon 6975P-C).", "Our DFT code, r²SCAN DFPT Γ-point phonons, permittivity and Born charges with their ground state (28 atoms, 45 k-points, further k-points of its own for the field's response): 18 min on 16 vCPUs (AMD EPYC).", "pydefect, finite-size charge corrections, 17 runs: 2 to 4 s each on 4 vCPUs (AMD EPYC), summing to 43 s.", "Its runs, timed or not, include those on the perfect crystal, and any on an element, but not those behind its hull of competing phases."]}}